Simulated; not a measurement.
{"material": "amorphous Si₃₈Al₂₇Mg₂₅Zr₁₀ oxide", "family": "silicate glasses and oxynitrides", "design": {"base": "Si", "second": "Zr", "second_percent": 10, "third": "Al", "third_percent": 27, "fourth": "Mg", "fourth_percent": 25, "nitrogen": 0}, "nominal_atomic_percent": {"Al": 10.33, "Mg": 9.56, "O": 61.76, "Si": 14.53, "Zr": 3.82}, "method": "One cell of this glass, which learned potentials quenched from the melt and DFT then relaxed. One cell's values scatter about the glass's. Springs kept the hot anions from pairing. So fast a quench leaves more disorder than a real glass has, and the composition may really crystallise or unmix. VASP then calculated the cells in r²SCAN+rVV10 at one k-point, without spin. A cell counts as relaxed if no force is over 0.15 eV/Å. A learned potential proposes how the ions follow a strain or a field, and directions in which it slides are pinned. That can leave one cell's modulus a fifth too high. The moduli are Voigt's averages, an upper bound. Neighbours are counted within 1.32 times the cation's usual distance to its three nearest anions, and their means are over the cations. The mean bond length averages each kind of bond's median. The formation energy is from the elements' crystals and molecules, whose runs had their own cutoff and k-meshes, with no correction. The electrons' responses are plain r²SCAN's. The spectrum is of independent electrons on a finer mesh, with the empty bands raised by HSE06's shift. Tauc's line is fitted where α is 30,000 to 200,000 per cm, and no gap is given where it ends well below the cells' lowest transitions. The index is at 633 nm, from ε∞ in a finite field, with that spectrum's dispersion.", "check_against_measurements": {"summary": "Against measurements on dense films and bulk glasses of oxides and oxynitrides, this method's mean error, and its root-mean-square error in a change, were: density 1% low and 5% (45 cases); Young's modulus 18% low and 21% (29 cases); index 1% high and 3% (34 cases); dielectric constant κ 3% low and 37% (76 cases); Tauc gap 13% low and 23% (31 cases, and 1 with no value). Over amorphous materials of all sorts, they were 1% high and 2% for 50 bond lengths, and 1% high and 13% for 53 coordination numbers. No formation energy or thermal conductivity was compared.", "properties": {"density": {"bar": "met", "least_change_taken_as_resolved": "12%"}, "Young's modulus": {"bar": "missed, with an error in a change of 21% (23% among films), against a bar of 11% and 64% for predicting no change", "least_change_taken_as_resolved": "26%"}, "refractive index": {"bar": "missed, with an error in a change of 4.1% among films, against a bar of 3.5% and 19% for predicting no change", "least_change_taken_as_resolved": "7%"}, "dielectric constant κ": {"bar": "missed, with an error in a change of 37% (45% among films), against a bar of 15% and 90% for predicting no change", "least_change_taken_as_resolved": "57%"}, "Tauc gap": {"bar": "missed, with an error in a change of 23%, against a bar of 9% and 39% for predicting no change", "least_change_taken_as_resolved": "26%"}, "mean bond length": {"bar": "missed, with an error in a change of 2.7% among films, against a bar of 2% and 22% for predicting no change", "least_change_taken_as_resolved": "4%"}, "mean coordination number": {"bar": "missed, with an error in a change of 13% (15% among films), against a bar of 10% and 69% for predicting no change", "least_change_taken_as_resolved": "17%"}}}, "atoms_in_the_cell": {"Al": 10, "Mg": 9, "O": 60, "Si": 14, "Zr": 4}, "density_g_per_cm3": 3.066, "youngs_modulus_gpa": 107.266, "mean_coordination": 4.432, "mean_bond_length_angstrom": 1.844, "formation_energy_ev_per_atom": -3.105, "static_dielectric_constant": 7.612, "refractive_index": 1.657, "tauc_gap_ev": 5.54, "bulk_modulus_gpa": 82.994, "shear_modulus_gpa": 41.751, "electronic_dielectric_constant": 2.698, "hse06_gap_between_levels_at_gamma_ev": 4.889, "failures": [], "structure_from_the_learned_potential": {"cubic_cell_side_angstrom": 10.626, "positions_angstrom": {"Al": [[0.726, 5.635, 1.947], [5.381, 5.952, 9.056], [2.208, 0.245, 8.429], [7.831, 10.207, 5.712], [9.477, 9.971, 1.892], [9.837, 4.647, 4.383], [3.999, 0.773, 6.356], [8.403, 3.802, 9.508], [2.955, 7.664, 2.605], [8.959, 7.271, 1.061]], "Mg": [[1.145, 6.552, 10.11], [7.018, 5.001, 6.079], [9.55, 1.998, 6.097], [2.379, 8.112, 8.064], [9.753, 3.004, 1.431], [5.093, 2.71, 1.785], [5.683, 6.456, 2.843], [7.493, 2.385, 3.71], [2.346, 1.676, 0.87]], "O": [[7.807, 1.298, 6.613], [7.117, 0.445, 4.321], [7.802, 9.735, 2.112], [7.51, 6.435, 1.621], [7.185, 10.326, 9.618], [0.279, 2.508, 7.57], [1.884, 8.696, 4.844], [3.455, 7.281, 6.449], [5.993, 3.269, 6.294], [1.502, 1.268, 9.68], [2.061, 5.283, 0.838], [2.862, 4.634, 6.914], [8.198, 6.512, 6.55], [3.726, 2.319, 5.314], [9.859, 8.264, 2.227], [1.405, 6.901, 2.975], [2.56, 1.388, 7.167], [4.086, 7.556, 3.968], [4.47, 9.635, 0.312], [5.367, 1.084, 7.503], [9.892, 2.77, 10.024], [5.337, 9.809, 2.807], [10.385, 8.05, 6.311], [9.643, 10.474, 0.239], [4.077, 9.848, 5.588], [6.813, 6.334, 4.467], [1.655, 3.836, 9.404], [10.476, 4.402, 2.789], [8.137, 3.944, 0.688], [1.163, 9.686, 7.707], [4.436, 4.964, 5.028], [8.358, 8.666, 4.751], [5.679, 4.708, 1.66], [2.556, 7.927, 10.054], [6.628, 1.482, 2.015], [7.194, 2.896, 8.603], [5.381, 5.735, 7.304], [0.376, 4.643, 5.766], [6.787, 5.337, 9.85], [10.288, 6.198, 0.67], [3.644, 9.873, 8.319], [3.589, 3.115, 0.441], [9.239, 1.894, 3.009], [8.512, 3.695, 5.049], [6.736, 9.372, 6.876], [4.213, 7.202, 1.387], [8.532, 8.141, 10.274], [2.747, 9.341, 2.212], [5.157, 7.712, 9.421], [0.986, 6.716, 8.241], [0.623, 2.036, 4.784], [0.889, 1.966, 2.019], [9.529, 6.449, 4.372], [9.319, 9.616, 8.343], [3.818, 1.101, 1.899], [9.725, 10.509, 5.975], [3.854, 5.327, 9.555], [10.616, 10.397, 3.259], [5.679, 3.112, 3.7], [9.279, 4.86, 8.424]], "Si": [[0.618, 2.598, 9.18], [6.64, 2.116, 7.34], [8.105, 7.102, 5.02], [3.99, 5.685, 6.451], [4.917, 3.387, 5.02], [8.673, 9.676, 9.834], [4.047, 8.075, 0.006], [0.133, 1.427, 3.327], [6.987, 5.095, 0.842], [2.899, 4.366, 10.394], [6.715, 0.06, 2.757], [4.084, 10.173, 1.857], [3.442, 8.437, 5.173], [10.301, 9.478, 7.101]], "Zr": [[5.743, 9.676, 8.473], [10.171, 6.004, 7.156], [1.787, 3.08, 6.219], [0.058, 8.341, 4.124]]}}, "structure_relaxed_by_dft": {"cubic_cell_side_angstrom": 10.612, "positions_angstrom": {"Al": [[0.728, 5.613, 1.946], [5.382, 5.956, 9.047], [2.201, 0.247, 8.422], [7.819, 10.197, 5.696], [9.486, 9.949, 1.873], [9.826, 4.645, 4.378], [3.991, 0.784, 6.338], [8.383, 3.805, 9.508], [2.953, 7.644, 2.607], [8.948, 7.247, 1.057]], "Mg": [[1.138, 6.551, 10.097], [7.022, 4.998, 6.079], [9.539, 1.996, 6.092], [2.375, 8.114, 8.065], [9.732, 2.992, 1.424], [5.081, 2.708, 1.786], [5.673, 6.459, 2.844], [7.484, 2.389, 3.706], [2.349, 1.664, 0.863]], "O": [[7.795, 1.299, 6.604], [7.102, 0.452, 4.314], [7.81, 9.724, 2.109], [7.5, 6.423, 1.633], [7.17, 10.315, 9.595], [0.277, 2.502, 7.559], [1.888, 8.684, 4.849], [3.459, 7.275, 6.452], [5.983, 3.273, 6.287], [1.496, 1.27, 9.672], [2.067, 5.272, 0.841], [2.859, 4.628, 6.919], [8.196, 6.512, 6.537], [3.718, 2.321, 5.302], [9.865, 8.244, 2.202], [1.409, 6.875, 2.979], [2.559, 1.39, 7.164], [4.084, 7.539, 3.971], [4.45, 9.642, 0.325], [5.354, 1.084, 7.487], [9.87, 2.772, 10.015], [5.339, 9.782, 2.806], [10.375, 8.035, 6.281], [9.644, 10.445, 0.216], [4.087, 9.84, 5.584], [6.796, 6.331, 4.464], [1.649, 3.837, 9.394], [10.464, 4.384, 2.787], [8.114, 3.93, 0.706], [1.155, 9.682, 7.693], [4.421, 4.964, 5.021], [8.354, 8.668, 4.736], [5.647, 4.709, 1.66], [2.549, 7.919, 10.052], [6.615, 1.479, 2.005], [7.177, 2.897, 8.6], [5.388, 5.731, 7.297], [0.38, 4.647, 5.755], [6.785, 5.334, 9.845], [10.271, 6.165, 0.669], [3.629, 9.85, 8.32], [3.598, 3.096, 0.424], [9.226, 1.887, 3.014], [8.498, 3.699, 5.051], [6.728, 9.35, 6.852], [4.218, 7.202, 1.391], [8.508, 8.118, 10.261], [2.739, 9.322, 2.232], [5.155, 7.708, 9.418], [0.978, 6.733, 8.233], [0.629, 2.037, 4.773], [0.883, 1.965, 1.996], [9.507, 6.441, 4.343], [9.294, 9.569, 8.314], [3.801, 1.106, 1.938], [9.713, 10.505, 5.959], [3.854, 5.323, 9.532], [0.005, 10.38, 3.243], [5.677, 3.116, 3.692], [9.268, 4.843, 8.414]], "Si": [[0.61, 2.598, 9.168], [6.627, 2.117, 7.334], [8.092, 7.104, 5.005], [3.988, 5.679, 6.452], [4.911, 3.39, 5.012], [8.655, 9.651, 9.807], [4.043, 8.077, 0.01], [0.141, 1.426, 3.317], [6.967, 5.085, 0.854], [2.904, 4.356, 10.376], [6.714, 0.057, 2.75], [4.074, 10.163, 1.877], [3.447, 8.428, 5.176], [10.287, 9.461, 7.076]], "Zr": [[5.729, 9.663, 8.443], [10.161, 5.997, 7.152], [1.787, 3.079, 6.208], [0.068, 8.33, 4.11]]}}, "run_times": ["melt and quench on the learned potential PET-MAD-S 1.6 (with VASP's single points, to correct its pressure), 6 runs (97 to 102 atoms): 3,013 to 6,127 s each on 4 vCPUs (AMD EPYC, Intel Xeon).", "r²SCAN+rVV10 relaxation in VASP, 6 runs (97 to 102 atoms): 266 to 375 s each on 16 vCPUs (AMD EPYC, Intel Xeon).", "r²SCAN response to a field in VASP, 4 runs (97 to 102 atoms): 890 to 1,208 s each on 16 vCPUs (AMD EPYC, Intel Xeon).", "r²SCAN+rVV10 force constants in VASP, 4 runs (97 to 102 atoms): 561 to 685 s each on 16 vCPUs (AMD EPYC).", "r²SCAN+rVV10 elastic constants in VASP, 6 runs (97 to 102 atoms): 545 to 1,034 s each on 16 vCPUs (AMD EPYC, Intel Xeon).", "HSE06 levels in VASP, 4 runs (97 to 102 atoms): 90 to 153 s each on 16 vCPUs (AMD EPYC, Intel Xeon).", "r²SCAN optical spectrum in VASP, 4 runs (97 to 102 atoms): 332 to 514 s each on 16 vCPUs (AMD EPYC, Intel Xeon)."]}